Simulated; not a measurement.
{"formula": "Ba2CuZn", "space_group": "P6_3/mmc", "property": "one free layer's structure and bands, and the energy to peel it off the crystal", "method": {"name": "r²SCAN+rVV10", "program": "dft", "known_error": "In our tests its exfoliation energies lay within the wide scatter of measurements for three crystals and 35% under the one measurement for a fourth, and of gapless layers only graphene has been compared, whose work function it put 0.3 eV too low."}, "notes": ["The layer's values leave out spin–orbit coupling.", "The layer was relaxed with about 14 Å of vacuum between its images, keeping its symmetry, and wasn't tested for distortions or unstable vibrations. Its cell is converged to about 0.3% by its stress, with any steps made between relaxations in fixed cells.", "The space group and the ground state are the bulk crystal's, as are the sizes of the errors in the later notes, though their warnings about the method hold for the layer too."], "caution": "Some of these results are doubtful; see the notes after them.", "values": {"exfoliation_energy_meV_per_Å2": 33.0, "exfoliation_energy_meV_per_atom": 146, "layer_band_gap_eV": 0.0, "layer_states_at_fermi_level_per_eV_per_atom": 0.92, "layer_work_function_eV": 2.72, "layer_magnetic_order": "none", "layer_thickness_between_outermost_nuclei_Å": 4.1, "layer_strain_when_freed_percent": 0.5, "layer_spacing_in_the_crystal_Å": 8.22, "shortest_contact_between_layers_Å": 4.77}, "structure": {"free_layer": {"layer_group_in_its_standard_setting": "p-6m2", "cell": {"a": 4.537, "b": 4.537, "gamma": 120.0}, "columns": ["element", "x", "y", "height_Å"], "atoms": [["Ba", 0.6667, 0.3333, -2.05], ["Ba", 0.6667, 0.3333, 2.05], ["Cu", 0.0, 0.0, 0.0], ["Zn", 0.3333, 0.6667, 0.0]], "relaxed_in": "r²SCAN+rVV10"}, "bulk_crystal": {"cell": {"a": 4.515, "c": 16.431}, "sites": [["Ba", "4f", "1/3", "2/3", 0.6215], ["Cu", "2b", 0, 0, 0.25], ["Zn", "2c", "1/3", "2/3", 0.25]], "relaxed_in": "r²SCAN+rVV10", "starting_structure": "a calculated one from the Open Quantum Materials Database"}}, "ground_state": {"method": "r²SCAN+rVV10", "program": "dft", "energy_above_hull_meV_per_atom": 10, "magnetic_order": "none"}, "notes_on_the_results": {"notes": ["Those differ slightly, which adds to the error of any difference between the runs, and can by itself fail a check.", "The shortest contact between the crystal's layers is Ba–Ba, which may be partly a chemical bond, unlike those in the van der Waals crystals of our tests.", "The remaining notes are on the crystal's structure and ground state.", "No moments are counted, by the atomic spheres and the net moment, but the run that gives the ground state's energy is spin-polarised, which the real crystal may not be. Its spin density's absolute value adds up to 0.17 μB per atom. Other results here may be for a state without spin."]}, "run_times": {"this_property": ["r²SCAN+rVV10 single point (8 atoms, 576 k-points): 19 s on 4 vCPUs (AMD EPYC).", "r²SCAN+rVV10 single point, 3 runs (8 atoms, 576 k-points): 8 to 30 s each on 16 vCPUs (AMD EPYC), summing to 56 s.", "r²SCAN+rVV10 single point, 4 runs (4 atoms, 144 k-points, cell with vacuum): from 18 s to 1.8 min (spin-polarised) on 4 vCPUs (AMD EPYC), summing to 3.9 min.", "r²SCAN+rVV10 relaxation in a fixed cell, 3 runs (4 atoms, 144 k-points, cell with vacuum, 3 steps): 53 to 56 s each on 4 vCPUs (AMD EPYC), summing to 2.7 min.", "r²SCAN+rVV10 single point with band energies (4 atoms, 144 k-points, bands at 90 k-points, cell with vacuum): 38 s on 4 vCPUs (AMD EPYC).", "Together these used 45 vCPU-minutes."]}}